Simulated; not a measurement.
{"formula": "Cs2PbO3", "space_group": "Cmcm", "property": "effective masses", "method": {"name": "r²SCAN without spin–orbit coupling or phonons, as the bare bands' conductivity masses, averaged over each edge's carriers at 300 K", "program": "The DFT code and BoltzTraP2 26.3.1", "known_error": "We have no test on bands as narrow as its holes', whose masses depend strongly on the functional, and whose real carriers often hop as small polarons, while in our tests the electrons' masses of 12 semiconductors were 8% off HSE06's."}, "notes": ["A carrier's mass is the harmonic mean over directions.", "The distance to the next band is the least at one k-point, among the states within 0.1 eV of the edge.", "Coordinates of k are in the reciprocal axes of the conventional cell.", "The remaining notes are on the crystal's structure and ground state.", "The gap in r²SCAN is typically 20 to 30% too narrow, by our tests."], "values": {"electron_mass_mₑ": 0.55, "electron_masses_by_direction_mₑ": {"along c": 0.41, "along a": 0.62, "along b": 0.69}, "electron_density_of_states_mass_mₑ": 0.53, "effective_density_of_conduction_states_at_300_K_per_cm3": 9.8e+18, "conduction_bottom_at": "Γ", "distance_to_the_next_conduction_band_eV": 1.66, "hole_mass_mₑ": 6.7, "hole_masses_by_direction_mₑ": {"along c": 2.8, "along b": 23, "along a": 23}, "hole_density_of_states_mass_mₑ": 9.9, "effective_density_of_valence_states_at_300_K_per_cm3": 7.9e+20, "valence_top_at": "near k = (0.34, 0, 0)", "distance_to_the_next_valence_band_eV": 0.0}, "structure": {"cell": {"a": 11.377, "b": 7.846, "c": 6.087}, "sites": [["Cs", "8g", 0.1627, 0.146, 0.25], ["Pb", "4c", 0, 0.5888, 0.25], ["O", "4c", 0, 0.8489, 0.25], ["O", "8e", 0.3757, 0, 0]], "relaxed_in": "r²SCAN", "starting_structure": "a calculated one from the Materials Project"}, "ground_state": {"method": "r²SCAN", "program": "dft", "energy_above_hull_meV_per_atom": 0, "magnetic_order": "none"}, "notes_on_the_results": {"notes": ["The valence band comes within 0.02 eV of its top at Γ too.", "The remaining notes are on the crystal's structure and ground state.", "The crystal's relaxation began in space group Cmc2_1 with 12 atoms in the primitive cell, and ended within 0.03 Å of the higher symmetry of space group Cmcm."]}, "run_times": {"this_property": ["r²SCAN single point with band energies, 3 runs (12 atoms, 36 k-points): from 7 s (bands at 1 k-point) to 18 s (bands at 45 k-points) on 4 vCPUs (AMD EPYC), summing to 40 s.", "r²SCAN single point with band energies, 4 runs (12 atoms, 36 k-points): from 19 s (bands at 230 k-points) to 24 s (bands at 320 k-points) on 16 vCPUs, summing to 82 s.", "BoltzTraP2, band interpolation and Boltzmann transport (12 atoms, 8 bands, 517 irreducible k-points): 13 s on 4 vCPUs (Intel Xeon).", "Together these used 25 vCPU-minutes."]}}